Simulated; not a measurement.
{"formula": "Pr(ClO3)3·2H2O", "space_group": "P2_12_12_1", "property": "orbital make-up of the electronic states", "method": {"name": "r²SCAN+rVV10, with Löwdin's projections of the states", "program": "our DFT code", "known_error": "In our tests on 61 crystals, our DFT code and VASP agreed within 0.05 eV on a centre and 1 point on a share nine times in ten, but another choice of orbitals often changes a share by 10 to 60% of itself, and typically moves a centre by 0.1 eV, or by 0.3 for an early metal's d and 0.7 for a metal's p."}, "notes": ["Our DFT code projects the states on free atoms' orbitals, made orthogonal by Löwdin's method, and our own script averages over energy, so counts and shares are approximate.", "A shell's centre is the mean energy of the middle 80% of its filled states, over all its element's atoms, and its marks are the means around their 10% and 90% points. Its count includes its share of the bonds, so a formally empty shell has one too.", "What a shell has below the lowest energy that is counted, as in the 2s bands of N, O and F, is left out, so its count can be short.", "Energies are from the valence-band top, and states are counted down to −12 eV. A shell may have gaps between its marks, so its centre is a mean and needn't be a level. Weight in a distant band can pull a mark far out, and the centre too.", "The shares of the highest filled and the lowest empty state are means over any states that are degenerate with them. Those within 0.3 eV can differ, since a flatter band nearby can outweigh that state.", "The rest of the states lies in shells that aren't named, such as most elements' outer s, or in no orbital, as between the atoms. Most metals' empty p shells aren't projected on, so their neighbours' counts and shares take in part of that weight.", "The d shell of Pr is wide enough to take in part of the neighbours' states, so its weight in the filled states can be too high.", "The remaining notes are on the crystal's structure and ground state.", "Pr is calculated as trivalent, with its 4f electrons held in the core, so their moment and levels are left out. Its PAW file is pslibrary's, regenerated with an added f projector that was set by agreement with VASP.", "Pr's filled 4f level can really lie above the anions' bands, and narrow the gap greatly.", "The gap in r²SCAN+rVV10 is usually too narrow, unless a real 4f level lies inside it."], "values": {"filled_shells": {"Pr 5d": {"electrons_per_atom": 1.1, "centre_eV": -4.38, "lower_mark_eV": -8.9, "upper_mark_eV": -1.4}, "H 1s": {"electrons_per_atom": 0.4, "centre_eV": -6.73, "lower_mark_eV": -7.8, "upper_mark_eV": -3.9}, "Cl 3p": {"electrons_per_atom": 2.4, "centre_eV": -6.87, "lower_mark_eV": -9.0, "upper_mark_eV": -2.0}, "O 2p": {"electrons_per_atom": 4.7, "centre_eV": -3.02, "lower_mark_eV": -7.4, "upper_mark_eV": -0.5}}, "shares_within_0.3_eV_of_the_valence_band_top_percent": {"O 2p": 77, "Cl 3p": 11, "the rest": 12}, "shares_within_0.3_eV_of_the_conduction_band_bottom_percent": {"Cl 3p": 34, "O 2p": 24, "Pr 5d": 21, "H 1s": 1, "the rest": 20}, "shares_of_the_highest_filled_state_percent": {"O 2p": 77, "Cl 3p": 11, "the rest": 12}, "shares_of_the_lowest_empty_state_percent": {"Cl 3p": 36, "O 2p": 25, "Pr 5d": 18, "H 1s": 1, "the rest": 21}}, "structure": {"cell": {"a": 5.771, "b": 12.261, "c": 12.909}, "sites": [["Pr", "4a", 0.2433, 0.0032, 0.2376], ["H", "4a", 0.0617, 0.1278, 0.5508], ["H", "4a", 0.0607, 0.8826, 0.4412], ["H", "4a", 0.1898, 0.0767, 0.9668], ["H", "4a", 0.2114, 0.81, 0.0762], ["Cl", "4a", 0.2194, 0.6961, 0.7672], ["Cl", "4a", 0.2392, 0.6305, 0.3973], ["Cl", "4a", 0.2574, 0.5772, 0.0955], ["O", "4a", 0.0047, 0.3975, 0.6345], ["O", "4a", 0.0193, 0.5643, 0.4128], ["O", "4a", 0.0467, 0.3547, 0.2657], ["O", "4a", 0.0632, 0.6217, 0.7084], ["O", "4a", 0.0809, 0.4556, 0.8757], ["O", "4a", 0.0983, 0.5982, 0.1857], ["O", "4a", 0.2039, 0.1236, 0.5914], ["O", "4a", 0.2028, 0.6626, 0.0179], ["O", "4a", 0.1856, 0.9293, 0.4164], ["O", "4a", 0.2034, 0.32, 0.9974], ["O", "4a", 0.2377, 0.7952, 0.7018]], "relaxed_in": "r²SCAN+rVV10", "starting_structure": "a calculated one from the Materials Project"}, "ground_state": {"method": "r²SCAN+rVV10", "program": "our DFT code", "energy_above_hull_meV_per_atom": 76, "magnetic_order_without_4f_moments": "none"}, "run_times": {"this_property": ["Our DFT code, r²SCAN+rVV10 single point with density of states (76 atoms, 45 k-points, 250-point k-mesh for the density of states): 7.2 min on 16 vCPUs (AMD EPYC)."]}}